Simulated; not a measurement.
{"formula": "Rb2BaMo2O8", "space_group": "R-3m", "property": "band gap", "method": {"name": "HSE06, without phonons or spin–orbit coupling, but for the values that name the coupling", "program": "dft"}, "notes": ["Coordinates of k are in the reciprocal axes of the conventional cell."], "values": {"band_gap_eV": 6.03, "gap_type": "indirect", "valence_top_at": "Γ", "conduction_bottom_at": "zone-boundary point k = (0.5, 0, 0.5)", "least_direct_gap_eV": 6.16, "least_direct_gap_at": "zone-boundary point k = (0.5, 0, 0.5)", "band_gap_with_spin_orbit_eV": 6.03}, "measured": ["Measured: optical gap 4.4 eV (UV/Vis-NIR absorption edge)."], "structure": {"cell": {"a": 6.072, "c": 22.213}, "sites": [["Rb", "6c", 0, 0, 0.1965], ["Ba", "3a", 0, 0, 0], ["Mo", "6c", 0, 0, 0.4013], ["O", "6c", 0, 0, 0.3221], ["O", "18h", 0.1597, 0.8403, 0.5733]], "relaxed_in": "r²SCAN", "starting_structure": "a calculated one from the Materials Cloud three-dimensional crystals database, as copied in the data set Massive Atomic Diversity"}, "ground_state": {"method": "r²SCAN", "program": "dft", "energy_above_hull_meV_per_atom": 0, "band_gap_eV": 4.94, "magnetic_order": "none"}, "notes_on_the_results": {"notes": ["Spin–orbit coupling doesn't change the gap in r²SCAN on this structure, and so is taken not to change HSE06's."], "on_the_method": {"known_error": "In our tests on 35 oxides of early transition metals to which it gave over 4 eV, HSE06's gap was always wider than the measured one, mostly an edge of absorption, by 1.0 eV on average."}}, "run_times": {"this_property": ["HSE06 single point with band energies (13 atoms, 25 k-points, bands at 4 k-points): 16 s on 16 vCPUs (AMD EPYC).", "r²SCAN+SOC single point with band energies (13 atoms, 49 k-points, with a search for the band edges over many further k-points): 13 s on 16 vCPUs (AMD EPYC).", "Together these used 7.7 vCPU-minutes.", "Of these, the runs added for a study of the band edges with spin–orbit coupling (methods run: r²SCAN+SOC) used 3.5 vCPU-minutes.", "A calculation may also rest on runs that weren't added for it."]}}